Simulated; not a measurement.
{"formula": "CaRuBO5", "space_group": "C2/c", "property": "effective masses", "method": {"name": "r²SCAN without spin–orbit coupling or phonons, as the bare bands' conductivity masses, averaged over each edge's carriers at 300 K", "program": "The DFT code and BoltzTraP2 26.3.1", "known_error": "We have no test on magnets, whose masses depend strongly on the functional."}, "notes": ["A carrier's mass is the harmonic mean over directions.", "The distance to the next band is the least at one k-point, among the states within 0.1 eV of the edge.", "The moments are held in their order, which a real crystal may have lost at 300 K. Another order, even of nearly the same energy, can halve or double a heavy mass.", "The remaining notes are on the crystal's structure and ground state.", "r²SCAN can choose the wrong magnetic order, or give one to a crystal that really has none."], "caution": "Some of these results are doubtful; see the notes after them.", "values": {"electron_mass_mₑ": 1.1, "electron_masses_by_direction_mₑ": {"along c": 0.46, "normal to the bc plane": 3.7, "along b": 5.9}, "electron_density_of_states_mass_mₑ": 1.8, "effective_density_of_conduction_states_at_300_K_per_cm3": 6e+19, "distance_to_the_next_conduction_band_of_its_spin_eV": 0.02, "hole_mass_mₑ": 1.6, "hole_masses_by_direction_mₑ": {"at 13° from [101]": 1.3, "at 8° from [10−1]": 1.6, "along b": 2.2}, "hole_density_of_states_mass_mₑ": 2.7, "effective_density_of_valence_states_at_300_K_per_cm3": 1.1e+20, "distance_to_the_next_valence_band_of_its_spin_eV": 0.0}, "structure": {"cell": {"a": 6.307, "b": 8.358, "c": 6.933, "beta": 114.68}, "sites": [["Ca", "4e", 0, 0.3449, 0.25], ["Ru", "4a", 0, 0, 0], ["B", "4e", 0, 0.6895, 0.25], ["O", "4e", 0, 0.0773, 0.25], ["O", "8f", 0.1032, 0.2138, 0.6318], ["O", "8f", 0.1762, 0.4212, 0.9083]], "relaxed_in": "r²SCAN", "starting_structure": "a calculated one from the Alexandria database"}, "ground_state": {"method": "r²SCAN", "program": "dft", "energy_above_hull_meV_per_atom": 70, "magnetic_order": "antiferromagnetic"}, "notes_on_the_results": {"notes": ["Two bands of one spin meet at the valence top, to within 5 meV.", "The gap of these bands, 0.79 eV, is well under HSE06's, 1.94, so their edges may be other states than the real ones, or have other shapes.", "The magnetic cell is twice as large as the crystal's primitive cell. That folds the bands, so the next band can be the same one, brought from another wavevector.", "The remaining notes are on the crystal's structure and ground state.", "Without a U, the gap in r²SCAN of a compound with moments on an open d shell can be several times too narrow.", "The ground state leaves out spin–orbit coupling, which is strong on Ru, and can change or remove the moments, and with them the order and any gap."]}, "run_times": {"this_property": ["r²SCAN single point with band energies, 6 runs (32 atoms, 144 k-points, spin-polarised): from 28 s (bands at 53 k-points) to 73 s (bands at 320 k-points) on 16 vCPUs (AMD EPYC), summing to 5.5 min.", "BoltzTraP2, band interpolation and Boltzmann transport (32 atoms, 20 bands, 605 irreducible k-points): 36 s on 4 vCPUs (AMD EPYC).", "Together these used 91 vCPU-minutes."]}}